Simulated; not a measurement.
{"formula": "Bi2MgRuO6", "space_group": "P2_1/c", "property": "effective masses", "method": {"name": "r²SCAN without spin–orbit coupling or phonons, as the bare bands' conductivity masses, averaged over each edge's carriers at 300 K", "program": "The DFT code and BoltzTraP2 26.3.1", "known_error": "We have no test on magnets or on bands as narrow as its electrons' and holes', whose masses depend strongly on the functional, and whose real carriers often hop as small polarons."}, "notes": ["A carrier's mass is the harmonic mean over directions.", "The distance to the next band is the least at one k-point, among the states within 0.1 eV of the edge.", "Spin–orbit coupling on its heavy atoms can change the masses markedly.", "The moments are held in their order, which a real crystal may have lost at 300 K. Another order, even of nearly the same energy, can halve or double a heavy mass.", "The remaining notes are on the crystal's structure and ground state.", "The magnetic orders were compared without spin–orbit coupling, which is strong on Ru, and can change which is lowest.", "r²SCAN can choose the wrong magnetic order, or give one to a crystal that really has none."], "caution": "Some of these results are doubtful; see the notes after them.", "values": {"electron_mass_mₑ": 6.4, "electron_masses_by_direction_mₑ": {"along b": 3.0, "at 15° from c": 9.6, "at 15° from the normal to the bc plane": 32}, "electron_density_of_states_mass_mₑ": 11, "effective_density_of_conduction_states_at_300_K_per_cm3": 8.6e+20, "distance_to_the_next_conduction_band_of_its_spin_eV": 0.0, "hole_mass_mₑ": 11, "hole_masses_by_direction_mₑ": {"at 23° from the normal to the bc plane": 6.0, "along b": 17, "at 3° from [10−1]": 26}, "hole_density_of_states_mass_mₑ": 16, "effective_density_of_valence_states_at_300_K_per_cm3": 1.6e+21, "distance_to_the_next_valence_band_of_its_spin_eV": 0.0}, "structure": {"cell": {"a": 5.468, "b": 5.739, "c": 9.504, "beta": 123.51}, "sites": [["Bi", "4e", 0.2276, 0.0661, 0.7281], ["Mg", "2a", 0, 0, 0], ["Ru", "2d", 0.5, 0, 0.5], ["O", "4e", 0.1582, 0.0337, 0.2541], ["O", "4e", 0.1995, 0.6807, 0.0216], ["O", "4e", 0.3568, 0.223, 0.0517]], "relaxed_in": "r²SCAN", "starting_structure": "a calculated one from the Alexandria database"}, "ground_state": {"method": "r²SCAN", "program": "dft", "energy_above_hull_meV_per_atom": 24, "magnetic_order": "antiferromagnetic"}, "notes_on_the_results": {"notes": ["Two bands of one spin meet at the conduction bottom.", "The gap of these bands, 0.83 eV, is well under HSE06's, 2.12, so their edges may be other states than the real ones, or have other shapes.", "The magnetic cell is twice as large as the crystal's primitive cell. That folds the bands, so the next band can be the same one, brought from another wavevector.", "The remaining notes are on the crystal's structure and ground state.", "One compound that might be among its lowest competing phases, Bi₁₅Ru₁₆O₅₅ (from the Materials Project, space group Cm, with 172 atoms in its primitive cell), went uncalculated, so the energy above the hull may be too low.", "The ground state's band edges weren't searched for again with spin–orbit coupling, so its gap with that may be too wide.", "Without a U, the gap in r²SCAN of a compound with moments on an open d shell can be several times too narrow."]}, "run_times": {"this_property": ["r²SCAN single point with band energies, 7 runs (40 atoms, 80 k-points, spin-polarised): from 39 s (bands at 19 k-points) to 4.1 min (bands at 320 k-points) on 16 vCPUs (AMD EPYC), summing to 15 min.", "BoltzTraP2, band interpolation and Boltzmann transport (40 atoms, 16 bands, 433 irreducible k-points): 21 s on 4 vCPUs (Intel Xeon).", "Together these used 3.9 vCPU-hours."]}}